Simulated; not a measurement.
{"formula": "Sc15C19", "space_group": "P4/mnc", "property": "electric field gradients and quadrupole couplings", "method": {"name": "r²SCAN", "program": "dft", "known_error": "In our tests on 74 crystals, 83 quadrupole couplings of various elements lay typically 10% from the measured ones, and within 25% four times in five, though small ones can be far off."}, "notes": ["The gradients are for atoms at rest. Vzz is the tensor's principal value of largest size. A coupling is the size of eQVzz/h, for the isotope's tabulated quadrupole moment Q (Stone, IAEA, INDC(NDS)-0833, 2021). A site's number counts its element's sites in the structure's order."], "structure": {"cell": {"a": 7.541, "c": 14.583}, "sites": [["Sc", "2a", 0, 0, 0], ["Sc", "4e", 0, 0, 0.3334], ["Sc", "8h", 0.2042, 0.4078, 0], ["Sc", "16i", 0.0983, 0.7165, 0.1463], ["C", "2b", 0, 0, 0.5], ["C", "4e", 0, 0, 0.1611], ["C", "8g", 0.3494, 0.8494, 0.25], ["C", "8h", 0.1032, 0.698, 0], ["C", "16i", 0.0942, 0.3029, 0.333]], "relaxed_in": "r²SCAN", "starting_structure": "a calculated one from the Materials Project"}, "values": {"sites": {"Sc1": {"Vzz_1e21_V_per_m2": -1.42, "asymmetry": 0.0, "Vzz_axis": "along c (towards a neighbouring C)", "isotope": "45Sc", "quadrupole_coupling_size_MHz": 7.53, "highest_NQR_line_MHz": 1.61}, "Sc2": {"Vzz_1e21_V_per_m2": -1.6, "asymmetry": 0.0, "Vzz_axis": "along c (towards a neighbouring C)", "isotope": "45Sc", "quadrupole_coupling_size_MHz": 8.53, "highest_NQR_line_MHz": 1.83}, "Sc3": {"Vzz_1e21_V_per_m2": 4.74, "asymmetry": 0.19, "Vzz_axis": "along c (towards a neighbouring C)", "isotope": "45Sc", "quadrupole_coupling_size_MHz": 25.2, "highest_NQR_line_MHz": 5.38}, "Sc4": {"Vzz_1e21_V_per_m2": -3.03, "asymmetry": 0.12, "Vzz_axis": "towards a neighbouring C", "isotope": "45Sc", "quadrupole_coupling_size_MHz": 16.1, "highest_NQR_line_MHz": 3.44}, "C1": {"Vzz_1e21_V_per_m2": 0.79, "asymmetry": 0.0}, "C2": {"Vzz_1e21_V_per_m2": 0.89, "asymmetry": 0.0}, "C3": {"Vzz_1e21_V_per_m2": -4.2, "asymmetry": 0.01}, "C4": {"Vzz_1e21_V_per_m2": -1.55, "asymmetry": 0.78}, "C5": {"Vzz_1e21_V_per_m2": -1.24, "asymmetry": 0.35}}}, "ground_state": {"method": "r²SCAN", "program": "dft", "energy_above_hull_meV_per_atom": 0, "magnetic_order": "none"}, "notes_on_the_results": {"notes": ["At C1, C2, C3, C4 and C5, a coarser mesh of k-points may change the gradient by up to a quarter, or by 0.04 × 10²¹ V/m² where it is small."]}, "run_times": {"this_property": ["r²SCAN single point with electric field gradients, 2 runs (68 atoms): 32 s (64 k-points) and 62 s (128 k-points) on 16 vCPUs (Intel Xeon)."]}}